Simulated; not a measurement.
{"material": "amorphous Hf₅₇Ti₂₃La₂₀ oxide", "nominal_atomic_percent": {"Hf": 19.66, "La": 6.9, "O": 65.52, "Ti": 7.93}, "how_its_cells_were_made": "The learned potential PET-MAD-S 1.6 cooled 6 melts of about 101 atoms (starting temperature 4000 to 4300 K) at 88 to 95 K/ps, with its pressure corrected to DFT's, to 45% of their starting temperature, and then to 300 K in a few ps. VASP, in r²SCAN+rVV10 without spin, then relaxed each glass's atoms and volume at 0 K. Springs kept the hot anions from pairing. So fast a quench leaves more disorder than a real glass has, and the composition may really crystallise or unmix.", "cell": "Number 6 of 6. One cell's values scatter about the glass's.", "atoms_in_the_cell": {"Hf": 20, "La": 8, "O": 68, "Ti": 8}, "structure": {"method": "A learned potential's quench, last relaxed in r²SCAN+rVV10 by our DFT code.", "cubic_cell_side_angstrom": 11.153, "positions_angstrom": {"Hf": [[8.4, 10.89, 9.01], [2.97, 2.88, 5.39], [9.7, 3.9, 5.58], [0.08, 6.76, 5.99], [2.79, 4.01, 2.53], [4.37, 8.93, 0.74], [1.57, 9.69, 10.72], [2.64, 7.0, 9.44], [6.46, 3.36, 6.22], [6.01, 8.77, 3.58], [9.28, 3.0, 8.78], [2.06, 7.8, 2.78], [8.37, 4.26, 0.45], [7.45, 0.16, 5.14], [8.87, 2.01, 3.07], [1.48, 4.34, 7.87], [6.48, 0.86, 1.23], [0.71, 3.85, 11.03], [10.47, 5.45, 2.63], [5.27, 8.83, 8.57]], "La": [[6.0, 5.52, 9.07], [7.71, 7.13, 5.97], [3.51, 0.15, 3.07], [10.11, 6.79, 9.57], [3.88, 6.22, 5.82], [10.11, 9.57, 3.17], [1.83, 9.52, 5.75], [3.34, 1.63, 10.89]], "O": [[7.29, 7.09, 3.59], [0.87, 1.77, 0.38], [4.11, 9.68, 7.02], [8.07, 8.73, 1.84], [5.57, 7.4, 1.78], [6.31, 10.61, 8.54], [10.81, 8.71, 5.41], [1.58, 6.51, 7.5], [1.39, 9.75, 3.41], [7.85, 10.92, 11.07], [3.06, 0.55, 5.53], [0.94, 8.17, 9.58], [6.55, 5.33, 0.56], [8.72, 10.86, 6.94], [10.11, 3.51, 3.59], [0.86, 4.42, 1.95], [10.27, 5.2, 0.44], [2.35, 8.13, 0.76], [4.77, 4.22, 2.16], [4.91, 2.73, 5.18], [8.3, 7.09, 0.03], [9.82, 5.86, 4.71], [7.71, 2.61, 1.51], [1.83, 2.66, 9.18], [4.18, 7.03, 8.13], [6.04, 8.73, 10.58], [9.68, 0.52, 4.64], [1.9, 0.03, 9.44], [3.14, 6.14, 2.27], [1.91, 7.32, 4.82], [3.3, 4.27, 7.06], [8.13, 4.51, 9.64], [5.47, 10.66, 4.74], [3.96, 1.16, 8.02], [1.5, 2.45, 6.72], [10.04, 2.26, 6.91], [3.11, 10.6, 0.74], [7.35, 0.63, 3.16], [5.79, 3.27, 8.16], [2.7, 3.65, 0.49], [1.65, 5.32, 9.87], [3.88, 8.83, 2.95], [6.75, 7.57, 8.11], [6.3, 1.11, 6.61], [11.01, 10.23, 0.38], [7.72, 1.69, 8.82], [2.49, 2.25, 3.48], [7.98, 2.57, 4.95], [7.79, 9.43, 4.65], [2.7, 4.62, 4.48], [3.61, 8.91, 9.87], [4.19, 6.18, 10.65], [0.26, 4.66, 6.26], [4.72, 1.54, 1.72], [5.42, 7.9, 5.2], [0.71, 11.13, 7.03], [0.03, 7.32, 2.6], [9.78, 6.91, 7.32], [5.67, 10.18, 1.77], [8.92, 9.04, 9.62], [10.83, 4.22, 9.0], [8.38, 4.17, 7.04], [9.73, 2.78, 10.92], [6.11, 5.31, 6.22], [5.68, 1.42, 10.46], [8.51, 5.31, 2.22], [10.06, 0.83, 9.36], [9.9, 0.77, 1.95]], "Ti": [[5.89, 1.47, 8.67], [10.5, 0.89, 0.17], [10.25, 0.54, 6.42], [4.62, 0.12, 6.35], [7.45, 6.81, 1.79], [2.02, 1.21, 8.04], [4.74, 5.71, 1.23], [7.81, 8.95, 11.13]]}}, "density": {"method": "The volume that VASP's r²SCAN+rVV10 gave after the learned potential's quench.", "known_error": "It was 4% from the measured density (root mean square) in 45 oxide glasses and dense films.", "g_per_cm3": 7.36}, "thermal_conductivity": {"method": "Calculated by the harmonic theory of Allen and Feldman, in r²SCAN+rVV10 without spin, by our plane-wave PAW DFT code. That relaxed the cell's atoms again at its volume, to 0.003 eV/Å, and found its force constants by perturbation theory, at 500 eV and Γ. They were interpolated to 4×4×4 wavevectors, with the long-ranged forces of the Born charges. A mode's diffusivity sums its couplings to the others by the heat flux, and we gave that sum's delta function a Gaussian's standard deviation of 1 meV, which is four spacings of the lower half of the modes. The modes have Bose–Einstein statistics, and the structure is frozen at every temperature. Anharmonicity, the long free paths of sound waves, any electrons' heat and a film's interfaces are left out.", "known_error": "It usually reads low, and it failed its check on films. For about 55 bulk oxide glasses at room temperature, it gave a median 0.8 of the measured value, and 0.65 to 1.1 for eight in ten. About a quarter of those were measured as diffusivities, which we multiplied by our own heat capacities. For 19 oxide and nitride films the median was 0.8 too, but that range was 0.5 to 1.6, and it predicted the changes between one laboratory's films no better than assuming none. In–Zn and In–Ga–Zn oxides read 0.45 to 0.75, and no oxide of Hf or Zr could be checked. Other temperatures are nearly unchecked, and the cold values can be much lower still, as Si₃N₄'s was at 100 K.", "cautions": ["Some of these results are doubtful; see the notes after them."], "at_300_k_w_per_m_k": 0.781, "along_x_y_and_z_at_300_k_w_per_m_k": [0.78, 0.779, 0.784], "by_temperature_w_per_m_k": {"100 K": 0.385, "150 K": 0.531, "200 K": 0.642, "250 K": 0.723, "300 K": 0.781, "400 K": 0.853, "500 K": 0.894, "600 K": 0.918}, "notes_on_the_results": {"cautions": ["In this cell, some interpolated modes away from Γ are imaginary, and are left out."]}}, "dielectric_response": {"method": "Perturbation theory in r²SCAN+rVV10 by our DFT code, on a shifted 2×2×2 mesh, with the ions' part from the harmonic modes at Γ. One soft mode can dominate that part in a cell.", "known_error": "These weren't themselves checked against measurements. In 356 oxide cells both constants were a median 2% above those of a method in VASP, whose static constant erred by about 25% against measured oxides. That one was 1.6 to 1.8 times too high for five of nine films with much La or Zr, and only 0.4 to 0.6 of the four highest measured constants, those of Nb₂O₅, SrTa₂O₆, LaLuO₃ and a bismuth borate.", "electronic_dielectric_constant": 4.4, "static_dielectric_constant": 22.0, "mean_born_charges_e": {"Hf": 4.98, "La": 4.32, "O": -2.52, "Ti": 4.61}}, "run_times": ["r²SCAN+rVV10 relaxation, perturbation theory with a field and Allen–Feldman sums in our DFT code (104 atoms): 887 s on 16 vCPUs (AMD EPYC)."]}